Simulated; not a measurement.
{"formula": "AgAuS", "space_group": "P2_1/m", "property": "refractive index and optical absorption", "method": {"name": "r²SCAN+rVV10 by independent particles, moved to HSE06's gap, without excitons, local fields, phonons or spin–orbit coupling", "program": "dft", "known_error": "In our tests on 54 crystals with direct gaps over 1.2 eV, it missed the refractive index measured below the gap by 3% on average, while Abbe numbers were about a quarter too high, and absorption near the edge was often only half the measured."}, "notes": ["The onsets share the error of HSE06's gap. In our tests on 80 compounds of Cu or Ag, HSE06 missed the measured gap by 0.35 eV on average, and was usually too narrow.", "The remaining notes are on the crystal's structure and ground state.", "r²SCAN+rVV10 puts Cu's and Ag's filled d levels too high, so such a compound's gap is typically 0.6 to 1.1 eV too narrow, and can close.", "With spin–orbit coupling a gap in r²SCAN+rVV10 is usually too narrow, so it needn't be nearer the real one than the gap without."], "caution": "Some of these results are doubtful; see the notes after them.", "structure": {"cell": {"a": 4.086, "b": 5.931, "c": 5.744, "beta": 70.55}, "sites": [["Ag", "2a", 0, 0, 0], ["Au", "2c", 0, 0, 0.5], ["S", "2e", 0.3313, 0.25, 0.1965]], "relaxed_in": "r²SCAN+rVV10", "starting_structure": "a calculated one, made by putting other elements into a structure from the Materials Project or the Crystallography Open Database and relaxing it with the learned potential PET-OMat"}, "values": {"refractive_index_at_long_wavelengths": 3.04, "electronic_permittivity": 9.22, "refractive_index_at_589_nm": 3.56, "refractive_index_at_589_nm_by_polarisation": {"nearly perpendicular to the bc plane": 2.99, "at 4° from c": 3.64, "along b": 4.0}, "birefringence_at_long_wavelengths": 0.57, "birefringence_at_589_nm": 1.008, "abbe_number": null, "onset_of_direct_absorption_at_1_per_μm_eV": 0.87, "onset_above_band_gap_eV": 0.02, "onset_of_direct_absorption_at_10_per_μm_eV": 2.18, "direct_absorption_at_589_nm_per_μm": 7.7, "efficiency_of_an_ideal_solar_cell_0.5_μm_thick_by_direct_absorption_percent": 25.3}, "ground_state": {"method": "r²SCAN+rVV10", "program": "dft", "energy_above_hull_meV_per_atom": 69, "magnetic_order": "none"}, "notes_on_the_results": {"notes": ["Every transition is moved up by 0.43 eV, which makes the least direct gap 0.85 eV, as in HSE06. That is also its band gap.", "The transition across r²SCAN+rVV10's least direct gap, at Γ, is allowed: its Kane energy 2|p|²/m is 2.00 eV, as a mean over polarisations.", "Some polarisation reaches 1 per μm at 0.85 eV, and at 2.06 eV all of them do, a spread of 1.21 eV. The first polarisation lies nearly perpendicular to the ab plane and the last nearly perpendicular to the bc plane, 81° apart.", "Up to 8 eV, the mean ε₂, smoothed, has peaks of 1.2 at 1.1 eV and 11 at 4.5 eV.", "Light of 589 nm lies above the direct gap, so the index there is the real part of a complex one, which we haven't tested and which can change fast with the wavelength. The mean index doesn't rise from 656 nm to 486, where it is 3.42 and 3.32, so it has no Abbe number.", "Sunlight (AM1.5G) offers 52.3 mA/cm² above the band gap of 0.85 eV, of which a film 500 nm thick on a mirror, with no reflection at its front, absorbs 48.8. With only the radiative loss of a perfect absorber with that gap, a film's efficiency would be 25.3%. That is as uncertain as the absorption near the edge.", "The shift exceeds the gap that it corrects, so the strength of the absorption near the edge is uncertain. If p, d or f levels of Au form a band edge, spin–orbit coupling mixes them, which can shrink the spread between polarisations.", "Spin–orbit coupling, which is left out, narrows the least direct gap by 0.11 eV, and may move the onsets by as much.", "The remaining notes are on the crystal's structure and ground state.", "The crystal's relaxation moved far from the starting structure.", "The crystal's strongest bonds, judged by their lengths, formed layers before its relaxation, and now form a three-dimensional network.", "The crystal lies 69 meV per atom above another structure of this formula, one from our own calculations in space group Cc."]}, "run_times": {"this_property": ["HSE06 single point with band energies (6 atoms, 126 k-points, bands at 3 k-points): 59 s on 16 vCPUs (Intel Xeon).", "HSE06 single point (6 atoms, 126 k-points): 48 s on 16 vCPUs (AMD EPYC).", "r²SCAN+rVV10 single point with independent-particle optics, 2 runs (6 atoms, 240 k-points): 25 s (1 k-point for the optics, 9 empty bands) and 7.3 min (26 empty bands) on 4 vCPUs (AMD EPYC).", "Together these used 59 vCPU-minutes."]}}